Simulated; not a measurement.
{"formula": "Cu5AgAu4", "space_group": "Pmmm", "property": "orbital make-up of the electronic states", "method": {"name": "r²SCAN, with Löwdin's projections of the states", "program": "our DFT code", "known_error": "In our tests on 61 crystals, our DFT code and VASP agreed within 0.05 eV on a centre and 1 point on a share nine times in ten, but another choice of orbitals often changes a share by 10 to 60% of itself, and typically moves a centre by 0.1 eV, or by 0.3 for an early metal's d and 0.7 for a metal's p."}, "notes": ["Our DFT code projects the states on free atoms' orbitals, made orthogonal by Löwdin's method, and our own script averages over energy, so counts and shares are approximate.", "A shell's centre is the mean energy of the middle 80% of its filled states, over all its element's atoms, and its marks are the means around their 10% and 90% points. Its count includes its share of the bonds, so a formally empty shell has one too.", "Energies are from the Fermi level, and states are counted down to −12 eV. A shell may have gaps between its marks, so its centre is a mean and needn't be a level. Weight in a distant band can pull a mark far out, and the centre too.", "Densities of states are of both spins, and are converged to about 5%, except beside narrow peaks and in dips. Those at the Fermi level are averaged over about 0.1 eV, so beside a steep edge they take in its tail.", "These states are calculated without spin–orbit coupling, which would split Au 5d."], "caution": "Some of these results are doubtful; see the notes after them.", "structure": {"cell": {"a": 2.848, "b": 3.557, "c": 14.316}, "sites": [["Cu", "1a", 0, 0, 0], ["Cu", "2q", 0, 0, 0.2003], ["Cu", "2q", 0, 0, 0.3995], ["Ag", "1h", 0.5, 0.5, 0.5], ["Au", "2t", 0.5, 0.5, 0.1002], ["Au", "2t", 0.5, 0.5, 0.3011]], "relaxed_in": "r²SCAN", "starting_structure": "a calculated one from the Alexandria database"}, "values": {"filled_shells": {"Cu 3d": {"electrons_per_atom": 9.8, "centre_eV": -2.54, "lower_mark_eV": -4.4, "upper_mark_eV": -1.8}, "Ag 4d": {"electrons_per_atom": 9.8, "centre_eV": -5.14, "lower_mark_eV": -6.4, "upper_mark_eV": -3.1}, "Au 5d": {"electrons_per_atom": 9.7, "centre_eV": -4.89, "lower_mark_eV": -6.5, "upper_mark_eV": -2.4}}, "states_at_the_fermi_level_per_eV_per_atom": 0.28, "mean_states_per_eV_per_atom_in_ranges_from_the_fermi_level": {"−1.5 to 0 eV": 0.31, "−0.3 to 0 eV": 0.27, "0 to 0.3 eV": 0.27, "0 to 1.5 eV": 0.26}, "shares_at_the_fermi_level_percent": {"Cu 3d": 17, "Au 5d": 13, "Ag 4d": 2, "the rest": 68}, "states_at_the_fermi_level_per_eV_per_atom_of_its_element": {"Cu 3d": 0.095, "Ag 4d": 0.053, "Au 5d": 0.092}}, "ground_state": {"method": "r²SCAN", "program": "our DFT code", "energy_above_hull_meV_per_atom": 32, "magnetic_order": "none"}, "notes_on_the_results": {"notes": ["Within 1.5 eV of the Fermi level the density of states, per eV and atom and averaged over about 0.1 eV, is highest (0.56) at the lower end of that range. Within 1.5 eV of the Fermi level it is lowest (0.24) at the upper end of that range.", "The rest of the states lies in shells that aren't named, such as most elements' outer s, or in no orbital, as between the atoms. At the Fermi level it is so large that the named shells are a poor description. Most metals' empty p shells aren't projected on, so their neighbours' counts and shares take in part of that weight."]}, "run_times": {"this_property": ["Our DFT code, r²SCAN single point with density of states (10 atoms, 360 k-points, 2,070-point k-mesh for the density of states): 31 s on 16 vCPUs (AMD EPYC)."]}}